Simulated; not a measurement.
{"formula": "Ti4Ta2Si3C3", "space_group": "C2/c", "property": "optical response and colour of a metal", "method": {"name": "r²SCAN", "program": "dft", "known_error": "In our tests on 21 metals, its reflectance near 633 nm missed the measured one by 4 percentage points in the median, but by 19 to 28 in copper, TiN and AuAl₂, and in an earlier test by 38 in VN."}, "notes": ["The spectrum is that of independent particles, without local fields or spin–orbit coupling. The free electrons' damping isn't calculated, but taken as 0.1 eV. The transitions between bands are smeared by 0.1 eV, and their lifetimes, which would smooth peaks and dips, are left out.", "A reflectance is a flat surface's at normal incidence, and the colour is that of its mirror reflection in daylight. They and ε are means over polarisations. The film is free-standing and has that mean ε, and the sunlight is AM1.5G. The sphere is far smaller than the wavelength, and a value for a range is a mean over photon energy. The dip is the lowest clear local minimum from 390 to 750 nm, and its place is only rough.", "The lowest plasmon is taken as the first energy at which ε₁ rises through zero with an ε₂ under 2, or under 5 if that zero is sharp. The strongest peak of energy loss can lie far higher. Over 8 eV ε₁ often grazes zero, so the plasmon can be many eV wide, and another zero could have counted. Its energy hasn't been tested against measurement."], "values": {"unscreened_plasma_energy_of_free_electrons_eV": 4.96, "least_unscreened_plasma_energy_over_polarisations_eV": 4.01, "polarisation_of_plasmon_and_onset": "in the direction in which the crystal conducts best", "lowest_plasmon_eV": 20.92, "interband_onset_eV": null, "reflectance_percent": {"450 nm": 45, "550 nm": 46, "633 nm": 48, "650 nm": 48}, "permittivity_at_633_nm": {"ε1": 2.6, "ε2": 16}, "dip_in_reflectance": {"wavelength_nm": 400, "reflectance_percent": 44}, "interband_ε2": {"0.5 eV": 26, "0.75 eV": 24, "1 eV": 23, "1.25 eV": 22, "1.5 eV": 26, "2 eV": 16, "3 eV": 15, "5 eV": 12}, "colour_CIELAB": {"L*": 74, "a*": 1, "b*": 1, "C*": 1}, "sunlight_absorbed_by_an_opaque_piece_percent": 45, "daylight_through_a_10_nm_film_percent": 28, "width_of_hyperbolic_range_eV": 0.0, "absorption_of_a_small_sphere_in_water_um2_per_um3": {"400 to 700 nm": 14, "700 to 1350 nm": 6.0}, "mean_interband_ε2_from_800_to_2500_nm": 24}, "structure": {"cell": {"a": 9.211, "b": 5.319, "c": 13.15, "beta": 103.53}, "sites": [["Ti", "8f", 0.1142, 0.082, 0.0926], ["Ti", "8f", 0.2184, 0.0841, 0.4074], ["Ta", "8f", 0.0519, 0.4159, 0.9037], ["Si", "4e", 0, 0.9336, 0.25], ["Si", "8f", 0.1751, 0.4084, 0.2499], ["C", "4c", 0.25, 0.25, 0], ["C", "8f", 0.0835, 0.2496, 0.5]], "relaxed_in": "r²SCAN", "starting_structure": "a calculated one from the Open Quantum Materials Database"}, "ground_state": {"method": "r²SCAN", "program": "dft", "energy_above_hull_meV_per_atom": 42, "magnetic_order": "none"}, "notes_on_the_results": {"notes": ["The free electrons' plasma energy is 4.96 eV (5.4 at 3° from a, 5.3 along b and 4.0 nearly perpendicular to the ab plane). The plasmon is given for light polarised in the direction in which the crystal conducts best. That polarisation's ε₁ first rises through zero at 1.31 eV, but with an ε₂ of 24 that is too damped to count as a plasmon. The lowest zero that is sharp, or has little loss, is the plasmon at 20.92 eV.", "For light polarised in the direction in which the crystal conducts best, the ε₂ of the transitions between bands is already over 1 at 0.3 eV, the lowest energy that is looked at, so no onset is given. A clear window, in which it stays under 1 just above the plasmon, is looked for only where the plasmon lies under 5 eV.", "The absorption of a small sphere of it in water has no strong, clear peak between 0.5 and 5 eV, but rises to 41 μm² per μm³ by 5 eV. The sphere's plasmon needs ε₁ near −3.5 and a small ε₂.", "From 4.65 eV to 6.10 eV, ε₁ is negative for one polarisation and positive for another, and that is the widest of several such stretches. But to count as hyperbolic it has to be larger in size than ε₂ in both, and no such range is 0.05 eV wide. Within that stretch it comes nearest at 5.70 eV, where ε is −2.6 + 10i along b and 3.2 + 13i perpendicular to the ab plane."]}, "run_times": {"this_property": ["r²SCAN single point with independent-particle optics (24 atoms, 192 k-points, 260 bands, k·p interpolation between the k-points): 2.7 min on 16 vCPUs (AMD EPYC)."]}}